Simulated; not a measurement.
{"formula": "Sc4Mg3Au", "space_group": "P4/mmm", "property": "electric field gradients and quadrupole couplings", "method": {"name": "r²SCAN", "program": "dft", "known_error": "These runs use the DFT code's usual PAW data, as the ground state did."}, "notes": ["The gradients are for atoms at rest. Vzz is the tensor's principal value of largest size. A coupling is the size of eQVzz/h, for the isotope's tabulated quadrupole moment Q (Stone, IAEA, INDC(NDS)-0833, 2021). A site's number counts its element's sites in the structure's order.", "Spin–orbit coupling is left out, which can move the gradients at and beside Au. In our tests it moved some heavy elements' by next to nothing, and Bi's in Bi₂Se₃ by over half.", "The gradients are those of the magnetic state, whose order, uneven filling of the orbitals or slight distortion can give a site a gradient or an asymmetry that the structure's symmetry forbids. Where it makes a site's atoms differ, the largest is given. An NQR line leaves out the hyperfine field of that order, which would split it."], "caution": "The crystal's structure or ground state is in some doubt; see the notes after the results.", "structure": {"cell": {"a": 3.523, "c": 14.222}, "sites": [["Sc", "2g", 0, 0, 0.132], ["Sc", "2g", 0, 0, 0.3895], ["Mg", "1c", 0.5, 0.5, 0], ["Mg", "2h", 0.5, 0.5, 0.2584], ["Au", "1d", 0.5, 0.5, 0.5]], "relaxed_in": "r²SCAN", "starting_structure": "a calculated one from the Alexandria database"}, "values": {"sites": {"Sc1": {"Vzz_1e21_V_per_m2": 0.37, "asymmetry": 0.0, "isotope": "45Sc", "quadrupole_coupling_size_MHz": 1.95, "highest_NQR_line_MHz": 0.419}, "Sc2": {"Vzz_1e21_V_per_m2": 0.71, "asymmetry": 0.0, "isotope": "45Sc", "quadrupole_coupling_size_MHz": 3.8, "highest_NQR_line_MHz": 0.814}, "Mg1": {"Vzz_1e21_V_per_m2": -0.08, "asymmetry": 0.0, "isotope": "25Mg", "quadrupole_coupling_size_MHz": 0.383, "highest_NQR_line_MHz": 0.115}, "Mg2": {"Vzz_1e21_V_per_m2": 0.53, "asymmetry": 0.0, "isotope": "25Mg", "quadrupole_coupling_size_MHz": 2.56, "highest_NQR_line_MHz": 0.768}, "Au": {"Vzz_1e21_V_per_m2": -14.3, "asymmetry": 0.0, "Vzz_axis": "along c", "isotope": "197Au", "quadrupole_coupling_size_MHz": 189, "highest_NQR_line_MHz": 94.4}}}, "ground_state": {"method": "r²SCAN", "program": "dft", "energy_above_hull_meV_per_atom": 38, "magnetic_order": "antiferromagnetic", "kind_of_order_is_decided_in_this_method": false}, "notes_on_the_results": {"notes": ["By Löwdin's projections in the DFT code, Au's d orbitals hold 9.60 electrons, and dxy + dx²−y² − (dxz + dyz)/2 − dz² is 0.00, with z along the axis of Vzz. These counts move charge from anions to cations, so they compare only between sites with like neighbours, and to about 0.03 electron. A positive imbalance makes Vzz more positive, but uneven p orbitals, which aren't counted, often outweigh it.", "The gradient at Au is less sure than the known error says. Those of linear gold(I) were 11 to 38% too small, and those of square-planar gold(III) up to 1.9 mm/s off, most of all where the measured one is near zero.", "At Sc1, Sc2, Mg1 and Mg2, a coarser mesh of k-points may change the gradient by up to a quarter, or by 0.04 × 10²¹ V/m² where it is small.", "The remaining notes are on the crystal's structure and ground state.", "The magnetic order is undecided, since the lowest states are too close to rank with confidence. DFT often gives a metal weak moments that the real one lacks, so this one's may not be real."]}, "run_times": {"this_property": ["r²SCAN single point with electric field gradients (8 atoms, 2,312 k-points, spin-polarised): 6.1 min on 4 vCPUs (Intel Xeon).", "r²SCAN single point with electric field gradients on a coarser k-mesh as a check (8 atoms, 1,014 k-points, spin-polarised): 3.4 min on 4 vCPUs (Intel Xeon).", "r²SCAN single point (8 atoms, 484 k-points, spin-polarised): 2.4 min on 4 vCPUs (AMD EPYC).", "Together these used 47 vCPU-minutes."]}}